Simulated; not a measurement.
{"formula": "Ga2O3", "space_group": "C2/m", "property": "point defect", "of": {"defect": "interstitial N"}, "method": {"name": "r²SCAN supercell at one k-point, searched from several starting structures in PBEsol, corrected for its size, and set against HSE06's band edges, with the energies of the states that are stable or nearly so from a larger supercell of 160 atoms", "program": "VASP 6.6.1, with our DFT code for the band edges and the permittivity, and pydefect 0.10.1 for the correction", "known_error": "This sort of defect wasn't checked systematically, but donors' levels deeper than 0.1 eV were 0.4 eV from measured ones on average, and anion vacancies' 0.6 eV; formation energies were 0.5 eV off for Schottky and Frenkel pairs, nearly all in halides, and a like calculation of neutral oxygen vacancies was 0.8 eV off; those tests had no larger supercell."}, "notes": ["Charges from +3 to −3 were calculated, in a supercell of 80 atoms whose images lie 9.5 Å apart. There, at one mean-value k-point, away from Γ, VASP relaxed 55 defect structures with PBEsol, and then, with r²SCAN, the best at each charge that the defect held. A relaxation stops, often at its first step in the second functional, once it is predicted to gain under 4 meV more in the first or 8 meV in the second, and that gain is counted. One that runs out of steps may have up to 50 meV left. The size correction (after Kumagai and Oba) uses a static permittivity of 10.0 to 12.4 by axis.", "N₂ is taken as no richer than at 1000 K and 1 bar, and all else is at 0 K.", "The remaining notes are on the crystal's structure and ground state.", "The gap in r²SCAN is typically 20 to 30% too narrow, by our tests."], "caution": "Some of these results are doubtful; see the notes after them.", "values": {"host_band_gap_eV": 4.18, "stable_charges": [3, 2, 1, 0, -1], "further_charges_may_be_stable": true, "transition_levels": [{"charges": "+3/+2", "above_valence_band_eV": 1.49, "below_conduction_band_eV": 2.69}, {"charges": "+2/+1", "above_valence_band_eV": 1.61, "below_conduction_band_eV": 2.57}, {"charges": "+1/0", "above_valence_band_eV": 2.13, "below_conduction_band_eV": 2.05}, {"charges": "0/-1", "above_valence_band_eV": 3.84, "below_conduction_band_eV": 0.34}], "formation_energy_with_fermi_level_at_valence_band_top_eV": {"+3": 0.45, "+2": 1.94, "+1": 3.55, "0": 5.68, "-1": 9.52, "-3": 18.21}, "formation_energy_with_fermi_level_in_mid_gap_eV": 5.64, "growth_for_these_energies": {"favours_the_defect": "most", "chemical_potentials_from_elements_at_0_K_eV": {"N": -1.03}, "in_equilibrium_with": ["N₂ gas at 1000 K and 1 bar"]}, "unpaired_electrons": {"+3": 0, "+2": 1, "+1": 2, "0": 1, "-1": 0}, "capture_of_a_carrier": {"charge_before": 0, "captures": "hole", "zero_phonon_line_eV": 2.13, "relaxation_energy_eV": 1.14, "mean_phonon_energy_meV": 72, "huang_rhys_factor": 15.9, "classical_barrier_to_nonradiative_capture_eV": 0.22, "emission_peak_if_radiative_eV": 0.99, "emission_width_at_300_K_eV": 0.72}}, "structure": {"cell": {"a": 12.255, "b": 3.039, "c": 5.808, "beta": 103.81}, "sites": [["Ga", "4i", 0.0905, 0, 0.2948], ["Ga", "4i", 0.3413, 0, 0.1855], ["O", "4i", 0.1642, 0, 0.6092], ["O", "4i", 0.1733, 0, 0.0635], ["O", "4i", 0.4963, 0, 0.7562]], "relaxed_in": "r²SCAN", "starting_structure": "a measured one from the Crystallography Open Database"}, "ground_state": {"method": "r²SCAN", "program": "our DFT code", "energy_above_hull_meV_per_atom": 0, "magnetic_order": "none"}, "notes_on_the_results": {"notes": ["Aligned by the mean electrostatic potential, HSE06's valence-band top lies 0.85 eV below r²SCAN's, and its conduction-band bottom 0.33 eV above r²SCAN's, whose gap is 3.00 eV with the supercell's settings. Unless it is said below, a deep level stays put while those edges move, so its depth changes by that edge's shift.", "With r²SCAN, VASP also relaxed the states that are stable or nearly so in a larger supercell, of 160 atoms whose images lie 12.2 Å apart, and corrected them likewise. That changed their energies by +0.12 eV at +3, +0.24 eV at +2, +0.03 eV at +1, −0.01 eV at 0, 0.00 eV at −1 and +0.12 eV at −3. The results include those changes, while the structures, the relaxation that follows a capture and any other state's energy are the first cell's. Counting from the valence-band top, the first cell alone gave (+3/+2) at 1.37 eV; (+2/+1) at 1.81 eV; (+1/0) at 2.17 eV; (0/−1) at 3.83 eV. A still larger cell might move (+3/+2) and (+2/+1) by up to as much again, either way.", "At a charge of −1, it has 1 O at 1.47 Å, and one O atom has moved 1.6 Å away from it. At a charge of 0, with one unpaired electron and 88% of the atoms' spin on one N and one O, it has 1 O at 1.34 Å, and one O atom has moved 0.9 Å away from it. At a charge of +1, with two unpaired electrons and 80% of the atoms' spin on one N and one O, it has 1 O at 1.23 Å, and one O atom has moved 0.8 Å away from it. At a charge of +2, with one unpaired electron and 82% of the atoms' spin on one N and one O, it has 1 O at 1.18 Å, and one Ga atom has moved 1.3 Å away from it. At a charge of +3, it has 2 O at 1.21 to 1.41 Å, and one Ga atom has moved 1.2 Å away from it.", "At a charge of −3 it or the atoms near it can rearrange, but the best such structure that was found misses being stable by 0.34 eV where it comes nearest: it has 3 Ga at 1.81 to 1.84 Å, and one O atom has moved 3.1 Å away from it.", "From its element at 0 K, whatever else that would form, it costs 1.03 eV less.", "At a charge of 0 the defect can capture a hole from the valence-band top, which frees 2.13 eV. The atoms then move, by 2.6 amu^½ Å in mass-weighted distance, and give 1.14 eV to phonons, so the emission peaks at 0.99 eV. Of that relaxation, 0.34 eV is the correction for the cell's size, mostly for the ions' polarisation beyond it. The motion and its forces are only those within the cell. By the forces that set off that motion, the phonons' mean energy is 72 meV, and so the Huang–Rhys factor is 16. That makes the band 0.67 eV wide at half its height in the cold, and 0.72 eV at 300 K. The two states' parabolas cross 0.22 eV up, which is the classical barrier to capture without light. Any error in HSE06's gap passes into these energies. Stiff modes rule the phonons' mean energy, so the Huang–Rhys factor is a lower bound. The hole is taken from its band's edge, though by this method it first traps itself in this crystal, by 0.67 eV, which would lower the zero-phonon line by as much. In our tests in GaN, this method's emission peaks were 0.15 to 0.9 eV too low.", "The search stops at a charge of +3, though the defect has more electrons to lose. So a level may be missing, and the formation energy too high where the Fermi level is low.", "With the Fermi level at the valence-band top, the formation energy is 14.71 eV at a charge of −2. By these runs that charge is never stable, and in a larger cell the defect may not keep it.", "The size correction reaches 1.7 eV in the first supercell, so the energy at a charge of +3 is less sure. The charge +2 is stable by only 0.06 eV, which is within this method's error, so it may not be stable at all. Each charge's spin was chosen at a k-point that splits degenerate levels, and in PBEsol unless another came close there, so a higher one may be the true one. Only its likeliest places were calculated, so a lower one may have been missed. Only the nearest neighbours are listed, so longer bonds may be left out. HSE06 often makes so wide a gap too narrow, by a few tenths of an eV or, in the widest, by over 2 eV, so levels may lie further from one edge or both than is given, and one just inside the true gap may be missed. The edges' error also passes into the formation energies of charged states, and of those with a shallow or localised carrier.", "The functionals r²SCAN, HSE06 and DD-RSH-CAM agree that this defect can turn positive (a donor level) or negative (an acceptor level), but not on its charges: in r²SCAN it is stable at a charge of +3, +2, +1, 0 and −1; in HSE06 at +3, +1, 0 and −1; in DD-RSH-CAM at +3, +1, 0 and −3. A level counts here however deep it is, and needn't dope the crystal. Further charges may be stable in each. Of the levels that can be compared, (+1/0) differs most: r²SCAN, HSE06 and DD-RSH-CAM put it 51%, 50% and 57% of the way up their gaps, and differ by 7% of the gap. These results aren't independent: each hybrid starts from r²SCAN's structures and spins and tries no other charge, and r²SCAN takes HSE06's band edges.", "Across a series of dopants between the atoms in this crystal, r²SCAN, HSE06 and DD-RSH-CAM mostly agree on the trend of the levels that all three give as values. Among 9 dopants, 30 pairs of those levels have the same charges and lie at least 5% of the gap apart in some functional, and all three put 28 of these pairs in the same order. That leaves out any level that one of them doesn't settle, on which they may agree less. On whether a dopant can turn positive, negative, both or neither anywhere in the gap, they agree for 9 of the 9 whose stable charges all three give."]}, "run_times": {"this_property": ["Our DFT code, r²SCAN single point (10 atoms, 96 k-points): 14 s on 4 vCPUs (Intel Xeon).", "Our DFT code, HSE06 single point with band energies (10 atoms, 72 k-points, bands at 5 k-points): 32 s on 16 vCPUs (Intel Xeon).", "Our DFT code, r²SCAN single point with band energies (10 atoms, 200 k-points, bands at 4 k-points): 5 s on 4 vCPUs (Intel Xeon).", "Our DFT code, r²SCAN DFPT Γ-point phonons, permittivity and Born charges with their ground state (10 atoms, 96 k-points, further k-points of its own for the field's response): 20 s on 16 vCPUs (Intel Xeon).", "pydefect, finite-size charge corrections, 74 runs: 1 to 4 s each on 4 vCPUs (AMD EPYC), summing to 2.7 min.", "Its runs, timed or not, include those on the perfect crystal, and any on an element, but not those behind its hull of competing phases."]}}